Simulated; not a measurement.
{"material": "amorphous Ge₀.₇B₀.₃O₁.₁₃N₀.₄₈ on 4H-SiC", "family": "amorphous insulators on GaN and silicon carbide", "design": {"channel": "4H-SiC", "host": "Ge", "guest": "B", "share": 0.3, "nitrogen": 0.3}, "what": "one cell of amorphous Ge₀.₇B₀.₃O₁.₁₃N₀.₄₈", "formula": "B14Ge33N22O54", "method": "Quenched from the melt with the learned potential PET-MAD, which also gave the vibrations, and relaxed with its cell in r²SCAN (our DFT code). The gap with vibrations is from one snapshot, so its difference from the gap at rest is noisy. A gap is at Γ. It passes over one filled level for every 20 anions, and up to as many empty ones that are spread over fewer than ten atoms. The optical permittivity is from r²SCAN in VASP.", "check_against_measurements": {"summary": "Barriers for holes were compared with 18 photoemission values from three groups, mostly of simple oxides on GaN. A change of insulator within one group's values was 0.63 eV off, against 1.03 eV for predicting no change, but among the metal oxides alone it was hardly better than predicting no change. Barriers for electrons failed the same check (1.6 eV off, no better than no change), and oxynitrides, the interface's own dipole and the other properties are unchecked.", "properties": {"barrier for holes": {"bar": "missed, with an error in a change of 0.63 eV, where 0.5 was allowed and predicting no change gives 1.03", "least_change_taken_as_resolved": "0.65 eV"}}, "failed": {"barrier for electrons": "an error in a change of 1.63 eV, against a bar of 0.50 and 1.60 for predicting no change"}}, "known_limit": "Against 12 measured cases on GaN and SiC, ten of this method's conduction edges were within about 0.8 eV, as often high as low. MgO's was about 3 eV too low, and that of an oxide of Al and Ti 1.5 eV too high. So a change in the barrier for electrons between insulators was no better than predicting none.", "caveats": ["By our own rule, a cell is partly crystallised if its cations' strongest Bragg peak is over half a perfect crystal's. Glassy ones have 0.15 to 0.4 of it, and some lie between.", "The hybrid's gaps of these glasses can miss those of real films by about 2 eV either way. Silica's is 9.9 eV against a measured 8.9 (Afanas'ev and Stesmans, 2000), and MgO's barriers on GaN are 2.3 eV for holes and 0.1 for electrons, against a measured 1.2 and 2.8 (Supardan and colleagues, 2019)."], "quench_ps": 15.0, "partly_crystallised": false, "density_g_cm3": 3.574, "optical_permittivity_zz": 3.043, "gap_ev": {"r2scan": 2.778, "hse06": 3.734, "dielectric_dependent_pbe0": 5.185, "dielectric_dependent_pbe0_with_vibrations": 5.16}, "cations": {"B": {"anions_around": 3.0, "median_bond_angstrom": 1.371}, "Ge": {"anions_around": 4.061, "median_bond_angstrom": 1.78}}, "largest_force_left_ev_angstrom": 0.052, "structure_from_learned_potential": {"lattice_angstrom": [[12.031, 0.0, 0.0], [0.0, 12.031, 0.0], [0.0, 0.0, 12.031]], "sites_fractional": [["O", 0.1258, 0.0368, 0.9818], ["O", 0.5041, 0.9108, 0.537], ["N", 0.4765, 0.4114, 0.9255], ["O", 0.7469, 0.9934, 0.1437], ["N", 0.033, 0.0632, 0.5558], ["O", 0.4615, 0.7412, 0.2787], ["O", 0.8208, 0.9205, 0.7219], ["Ge", 0.5854, 0.3828, 0.5566], ["N", 0.3076, 0.3406, 0.4724], ["O", 0.1404, 0.9604, 0.2117], ["O", 0.0853, 0.2657, 0.5718], ["N", 0.2578, 0.923, 0.5627], ["N", 0.2914, 0.5207, 0.8198], ["N", 0.862, 0.7122, 0.8483], ["Ge", 0.9505, 0.3854, 0.463], ["O", 0.3242, 0.7246, 0.7386], ["Ge", 0.1436, 0.9755, 0.6436], ["Ge", 0.2674, 0.8147, 0.8354], ["O", 0.6529, 0.5777, 0.3058], ["Ge", 0.5948, 0.7097, 0.3275], ["O", 0.3981, 0.1841, 0.2638], ["Ge", 0.2201, 0.3906, 0.8478], ["Ge", 0.9366, 0.0901, 0.4369], ["B", 0.2471, 0.9995, 0.1907], ["Ge", 0.8326, 0.0662, 0.2377], ["Ge", 0.0495, 0.9693, 0.8798], ["Ge", 0.236, 0.6648, 0.0609], ["O", 0.357, 0.5874, 0.0502], ["N", 0.1706, 0.1184, 0.6879], ["B", 0.3719, 0.0942, 0.3279], ["B", 0.3601, 0.2251, 0.1644], ["Ge", 0.7636, 0.7957, 0.768], ["O", 0.9708, 0.0709, 0.8082], ["O", 0.6888, 0.5001, 0.5991], ["Ge", 0.1774, 0.3705, 0.5215], ["Ge", 0.3243, 0.6959, 0.3017], ["B", 0.0286, 0.5885, 0.0452], ["N", 0.5174, 0.4351, 0.17], ["O", 0.6755, 0.8103, 0.2623], ["O", 0.1347, 0.56, 0.0718], ["Ge", 0.8321, 0.0558, 0.7708], ["N", 0.9051, 0.2451, 0.4358], ["B", 0.2386, 0.0534, 0.9875], ["N", 0.4184, 0.0829, 0.6816], ["Ge", 0.5245, 0.3427, 0.0579], ["O", 0.7437, 0.0985, 0.8775], ["B", 0.0048, 0.2087, 0.1424], ["N", 0.6851, 0.2709, 0.5514], ["O", 0.3119, 0.0072, 0.2836], ["N", 0.5984, 0.7362, 0.4777], ["Ge", 0.5211, 0.8046, 0.9174], ["Ge", 0.4075, 0.5465, 0.9221], ["O", 0.1606, 0.4634, 0.6461], ["B", 0.7376, 0.2379, 0.6552], ["B", 0.8043, 0.408, 0.2867], ["N", 0.0643, 0.2926, 0.0746], ["O", 0.2005, 0.7526, 0.95], ["O", 0.6536, 0.5379, 0.8247], ["O", 0.5527, 0.6557, 0.6968], ["Ge", 0.7977, 0.2964, 0.0857], ["O", 0.2279, 0.7674, 0.3829], ["O", 0.1833, 0.6749, 0.5897], ["Ge", 0.998, 0.3736, 0.9642], ["Ge", 0.6862, 0.8609, 0.127], ["O", 0.3181, 0.2865, 0.7817], ["O", 0.8671, 0.4589, 0.3644], ["O", 0.5078, 0.3843, 0.6786], ["O", 0.8642, 0.3187, 0.9556], ["Ge", 0.3044, 0.13, 0.7571], ["B", 0.5746, 0.6165, 0.8007], ["O", 0.3354, 0.5562, 0.3422], ["O", 0.0192, 0.61, 0.756], ["O", 0.5394, 0.2056, 0.838], ["O", 0.4074, 0.0902, 0.4352], ["O", 0.9265, 0.4307, 0.6036], ["Ge", 0.3924, 0.0091, 0.5575], ["O", 0.2503, 0.2598, 0.1582], ["O", 0.0754, 0.1409, 0.1989], ["B", 0.4963, 0.802, 0.513], ["O", 0.8168, 0.4142, 0.1752], ["Ge", 0.2725, 0.5943, 0.6808], ["N", 0.1426, 0.8967, 0.7804], ["O", 0.4299, 0.2328, 0.0757], ["Ge", 0.7386, 0.4573, 0.741], ["O", 0.7767, 0.7725, 0.0572], ["O", 0.2559, 0.7384, 0.1803], ["O", 0.9596, 0.5121, 0.0001], ["Ge", 0.371, 0.4727, 0.4585], ["N", 0.962, 0.0109, 0.3046], ["Ge", 0.0235, 0.4664, 0.7097], ["O", 0.7099, 0.3412, 0.3244], ["N", 0.7299, 0.3086, 0.7547], ["Ge", 0.578, 0.45, 0.2964], ["N", 0.6623, 0.2783, 0.023], ["O", 0.8664, 0.5088, 0.7879], ["Ge", 0.6489, 0.6522, 0.5877], ["O", 0.9469, 0.9044, 0.9606], ["O", 0.638, 0.8349, 0.8294], ["N", 0.0693, 0.3773, 0.8278], ["O", 0.0817, 0.4313, 0.4281], ["N", 0.5206, 0.4392, 0.4373], ["O", 0.2991, 0.0932, 0.9008], ["O", 0.7676, 0.7094, 0.6487], ["O", 0.2385, 0.3541, 0.9873], ["Ge", 0.4648, 0.3242, 0.8041], ["B", 0.095, 0.1584, 0.6049], ["Ge", 0.2604, 0.7789, 0.5228], ["B", 0.9145, 0.6168, 0.7981], ["O", 0.3724, 0.5421, 0.5891], ["B", 0.1867, 0.3015, 0.0745], ["O", 0.3935, 0.873, 0.8903], ["N", 0.7732, 0.0836, 0.3819], ["Ge", 0.7545, 0.2277, 0.4226], ["O", 0.2884, 0.031, 0.0889], ["O", 0.997, 0.6967, 0.0587], ["O", 0.5621, 0.8567, 0.0489], ["Ge", 0.6779, 0.2282, 0.8808], ["B", 0.0609, 0.0345, 0.2383], ["O", 0.4021, 0.7416, 0.5116], ["N", 0.5093, 0.6548, 0.8935], ["Ge", 0.8989, 0.7698, 0.9826], ["N", 0.8836, 0.1894, 0.1525], ["O", 0.794, 0.1394, 0.6554]]}, "structure_after_r2scan": {"lattice_angstrom": [[12.255, 0.227, -0.178], [0.227, 12.052, 0.276], [-0.178, 0.276, 11.716]], "sites_fractional": [["O", 0.134, 0.0009, 0.9943], ["O", 0.496, 0.8952, 0.5643], ["N", 0.4751, 0.4052, 0.9194], ["O", 0.7501, 0.9975, 0.1423], ["N", 0.0357, 0.0746, 0.5572], ["O", 0.4573, 0.7512, 0.2649], ["O", 0.8129, 0.9198, 0.7271], ["Ge", 0.5885, 0.3872, 0.5552], ["N", 0.308, 0.3473, 0.4704], ["O", 0.1519, 0.9592, 0.2416], ["O", 0.0895, 0.2755, 0.5662], ["N", 0.2528, 0.929, 0.559], ["N", 0.2922, 0.5192, 0.8123], ["N", 0.8545, 0.7048, 0.8542], ["Ge", 0.953, 0.3927, 0.4514], ["O", 0.3292, 0.7242, 0.7323], ["Ge", 0.1434, 0.9815, 0.6434], ["Ge", 0.2656, 0.805, 0.8316], ["O", 0.6464, 0.5855, 0.2998], ["Ge", 0.5874, 0.7168, 0.3232], ["O", 0.4032, 0.179, 0.2758], ["Ge", 0.2212, 0.392, 0.8425], ["Ge", 0.9402, 0.0992, 0.4343], ["B", 0.2547, 0.9951, 0.2152], ["Ge", 0.8378, 0.0699, 0.2326], ["Ge", 0.0533, 0.9541, 0.8838], ["Ge", 0.2339, 0.6518, 0.0601], ["O", 0.3508, 0.5686, 0.0508], ["N", 0.1707, 0.1208, 0.6918], ["B", 0.3798, 0.0913, 0.3473], ["B", 0.3647, 0.2222, 0.1713], ["Ge", 0.7552, 0.7953, 0.7714], ["O", 0.9734, 0.0625, 0.8109], ["O", 0.6844, 0.5012, 0.6047], ["Ge", 0.1778, 0.3793, 0.5117], ["Ge", 0.3253, 0.706, 0.2955], ["B", 0.0321, 0.5838, 0.0538], ["N", 0.5333, 0.4458, 0.1527], ["O", 0.6713, 0.8177, 0.2662], ["O", 0.1359, 0.5523, 0.0878], ["Ge", 0.8352, 0.0505, 0.7768], ["N", 0.9064, 0.2547, 0.4296], ["B", 0.2367, 0.0417, 0.0038], ["N", 0.4089, 0.058, 0.7115], ["Ge", 0.5298, 0.3394, 0.058], ["O", 0.7491, 0.0915, 0.8849], ["B", 0.0092, 0.2065, 0.1362], ["N", 0.6916, 0.2781, 0.5471], ["O", 0.3236, 0.0026, 0.3086], ["N", 0.5829, 0.7316, 0.4771], ["Ge", 0.5176, 0.7993, 0.9204], ["Ge", 0.407, 0.542, 0.9211], ["O", 0.1592, 0.4744, 0.6333], ["B", 0.7426, 0.2399, 0.6551], ["B", 0.8027, 0.4186, 0.2753], ["N", 0.0686, 0.2898, 0.0686], ["O", 0.193, 0.729, 0.9348], ["O", 0.6563, 0.5299, 0.8406], ["O", 0.5522, 0.6509, 0.7046], ["Ge", 0.802, 0.3027, 0.0758], ["O", 0.217, 0.769, 0.3672], ["O", 0.1797, 0.6876, 0.5848], ["Ge", 0.0009, 0.3783, 0.9558], ["Ge", 0.6883, 0.8681, 0.1264], ["O", 0.3171, 0.284, 0.7796], ["O", 0.8621, 0.4702, 0.3536], ["O", 0.5017, 0.3772, 0.669], ["O", 0.8665, 0.3334, 0.9453], ["Ge", 0.2988, 0.1261, 0.771], ["B", 0.5766, 0.6105, 0.8132], ["O", 0.3392, 0.5626, 0.3281], ["O", 0.0072, 0.6154, 0.7472], ["O", 0.539, 0.1984, 0.8371], ["O", 0.4146, 0.0902, 0.4584], ["O", 0.9297, 0.4427, 0.5898], ["Ge", 0.3894, 1.0, 0.5778], ["O", 0.2542, 0.2525, 0.1611], ["O", 0.08, 0.1335, 0.1934], ["B", 0.4857, 0.7984, 0.514], ["O", 0.8184, 0.4192, 0.1621], ["Ge", 0.2737, 0.5995, 0.6723], ["N", 0.1427, 0.893, 0.778], ["O", 0.4365, 0.2344, 0.0853], ["Ge", 0.7377, 0.4532, 0.7523], ["O", 0.778, 0.778, 0.0613], ["O", 0.261, 0.7436, 0.1626], ["O", 0.9688, 0.5166, 0.9926], ["Ge", 0.3712, 0.4759, 0.4518], ["N", 0.9662, 0.0138, 0.3081], ["Ge", 0.0254, 0.4771, 0.6963], ["O", 0.7109, 0.3544, 0.3159], ["N", 0.7269, 0.3048, 0.7565], ["Ge", 0.577, 0.4595, 0.2894], ["N", 0.6666, 0.2738, 0.0224], ["O", 0.8642, 0.5087, 0.7799], ["Ge", 0.644, 0.653, 0.5936], ["O", 0.9484, 0.8925, 0.9585], ["O", 0.6285, 0.8296, 0.8273], ["N", 0.0727, 0.3835, 0.8191], ["O", 0.0798, 0.4353, 0.4092], ["N", 0.5184, 0.4414, 0.4303], ["O", 0.284, 0.1029, 0.9199], ["O", 0.7591, 0.7138, 0.6491], ["O", 0.2392, 0.3555, 0.9872], ["Ge", 0.4612, 0.3193, 0.7995], ["B", 0.0971, 0.1679, 0.6049], ["Ge", 0.2507, 0.7904, 0.5092], ["B", 0.9071, 0.6152, 0.7956], ["O", 0.3715, 0.5521, 0.5781], ["B", 0.1892, 0.2978, 0.0737], ["O", 0.383, 0.8597, 0.901], ["N", 0.7817, 0.0949, 0.3778], ["Ge", 0.7593, 0.238, 0.4173], ["O", 0.29, 0.0254, 0.109], ["O", 0.9944, 0.6886, 0.075], ["O", 0.5644, 0.8615, 0.0464], ["Ge", 0.6751, 0.2187, 0.8813], ["B", 0.0667, 0.0316, 0.247], ["O", 0.3899, 0.7526, 0.4874], ["N", 0.5101, 0.6481, 0.9046], ["Ge", 0.8972, 0.7615, 0.9881], ["N", 0.8903, 0.1916, 0.1436], ["O", 0.8012, 0.1418, 0.6576]]}, "run_times": ["r²SCAN and HSE06 on the channel's crystal in our DFT code (8 atoms): 8 s on 16 vCPUs (Intel Xeon).", "melt, quench and vibrations of the glass with PET-MAD, 6 runs (123 atoms): 2,557 to 3,940 s each on 4 vCPUs (AMD EPYC).", "r²SCAN relaxation of the glass in our DFT code, 6 runs (123 atoms): 211 to 598 s each on 16 vCPUs (Intel Xeon).", "levels of the glass in our DFT code, once with HSE06 and twice with dielectric-dependent PBE0, 6 runs (123 atoms): 546 to 910 s each on 16 vCPUs (Intel Xeon).", "melt and quench of the insulator on the channel with PET-MAD, 10 runs (301 atoms): 1,029 to 2,739 s each on 16 vCPUs (AMD EPYC, Intel Xeon).", "r²SCAN relaxation of the stack in our DFT code, 10 runs (397 atoms): 210 to 754 s each on 16 vCPUs (Intel Xeon)."]}